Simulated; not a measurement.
{"formula": "Ca2Pd5Zn2Sb", "space_group": "P4/mbm", "property": "Mössbauer parameters", "of": {"nucleus": "121Sb"}, "method": {"name": "r²SCAN", "program": "dft", "known_error": "In our tests its isomer shifts missed 16 measured ones by 0.5 mm/s on average, and its quadrupole couplings missed 83 measured ones of various elements, three of them Sb's, by 10% in the median."}, "notes": ["The parameters are for atoms at rest. Velocities are for the γ ray of 37.13 keV. The coupling is eQVzz, for the ground level's tabulated quadrupole moment Q of −543 mb (Stone, IAEA, INDC(NDS)-0833, 2021).", "The isomer shift is against InSb, from the density at the nucleus by a straight line that is fitted to the measured shifts of 16 sites. In our tests that line put InSb itself at +0.47 mm/s, and not at zero. How well it ranks similar crystals hasn't been tested.", "Spin–orbit coupling is left out, which can move the gradients at and beside Sb. In our tests it moved some heavy elements' by next to nothing, and Bi's in Bi₂Se₃ by over half."], "structure": {"cell": {"a": 9.782, "c": 3.746}, "sites": [["Ca", "4g", 0.1769, 0.6769, 0], ["Pd", "2c", 0, 0.5, 0.5], ["Pd", "8j", 0.0686, 0.2087, 0.5], ["Zn", "4g", 0.3807, 0.8807, 0], ["Sb", "2a", 0, 0, 0]], "relaxed_in": "r²SCAN", "starting_structure": "a calculated one from the Alexandria database"}, "values": {"sites": {"Sb": {"isomer_shift_mm_per_s": 0.62, "quadrupole_coupling_mm_per_s": -4.05, "Vzz_1e21_V_per_m2": 9.25, "asymmetry": 0, "Vzz_axis": "along c"}}}, "ground_state": {"method": "r²SCAN", "program": "dft", "energy_above_hull_meV_per_atom": 65, "magnetic_order": "none"}, "notes_on_the_results": {"notes": ["By Löwdin's projections, Sb's valence shell holds 1.65 s and 3.64 p electrons, of which the p orbital along the axis of Vzz holds 1.10 electrons, and the two across it 1.27 each on average. These counts move charge from anions to cations, so they compare only between sites with like neighbours, and to about 0.03 electron. In our tests an imbalance of under 0.2 electron followed the gradient poorly. In a few test crystals an s electron was worth about −19 mm/s of shift, and a p electron +1."]}, "run_times": {"this_property": ["r²SCAN single point with electric field gradients, 2 runs (20 atoms): 28 s (252 k-points) and 42 s (550 k-points) on 16 vCPUs (Intel Xeon).", "r²SCAN single point (20 atoms, 252 k-points): 45 s on 16 vCPUs (Intel Xeon).", "Together these used 31 vCPU-minutes."]}}